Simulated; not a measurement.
{"formula": "Tl3YNp2Te6", "space_group": "C2/m", "property": "band gap", "method": {"name": "HSE06, without phonons or spin–orbit coupling", "program": "dft", "known_error": "We have no test on such magnets, and in our tests on four magnetic dioxides of actinides HSE06 missed the measured gap by 0.3 eV on average."}, "notes": ["The least direct gap is taken within one spin.", "Spin–orbit coupling, which is left out, may narrow or close this gap.", "In our tests on 202 insulators with thallium, it took 0.15 eV off the gap in the median, and up to 1.0.", "HSE06 with spin–orbit coupling isn't set up here for magnets.", "Coordinates of k are in the reciprocal axes of the conventional cell.", "The remaining notes are on the crystal's structure and ground state.", "A partly filled 5f shell has several states in r²SCAN, and a calculation can end in one that is up to 0.1 eV per atom above the lowest, with another gap and another ranking of the magnetic orders.", "The ground state's moments on neptunium are the spins alone, without the orbital moments that spin–orbit coupling brings. The real moments on neptunium, and their order, may be quite different, or they may vanish.", "r²SCAN+rVV10 can choose the wrong magnetic order, or give one to a crystal that really has none."], "caution": "The crystal's structure or ground state is in some doubt; see the notes after the results.", "values": {"band_gap_eV": 0.99, "gap_type": "indirect", "valence_top_at": "zone-boundary point k = (0, 0, 0.5)", "conduction_bottom_at": "zone-boundary point k = (0, 1, 0)", "least_direct_gap_eV": 1.71, "least_direct_gap_at": "zone-boundary point k = (0, 0, 0.5)", "band_gap_with_spin_orbit_eV": null}, "structure": {"cell": {"a": 7.787, "b": 13.427, "c": 8.482, "beta": 107.59}, "sites": [["Tl", "2a", 0, 0, 0], ["Tl", "4g", 0, 0.3317, 0], ["Y", "2d", 0, 0.5, 0.5], ["Np", "4h", 0, 0.1668, 0.5], ["Te", "4i", 0.2467, 0, 0.7205], ["Te", "8j", 0.2367, 0.3362, 0.7187]], "relaxed_in": "r²SCAN+rVV10", "starting_structure": "a calculated one from the Alexandria database"}, "ground_state": {"method": "r²SCAN+rVV10", "program": "dft", "energy_above_hull_meV_per_atom": 0, "band_gap_eV": 0.71, "magnetic_order": "ferromagnetic", "kind_of_order_is_decided_in_this_method": false}, "notes_on_the_results": {"notes": ["Both edges belong to the majority spin.", "The remaining notes are on the crystal's structure and ground state.", "The magnetic order is undecided, since the lowest states are too close to rank with confidence.", "The magnetic order is in doubt, since the runs that ranked the orders may have filled the orbitals differently.", "An earlier run with moments ended about 34 meV per atom below the ground state that is given, in a state of the electrons that the final runs didn't find again. So the crystal's energy is probably too high by about that, and the differences between its magnetic orders are in doubt."]}, "run_times": {"this_property": ["HSE06 single point with band energies, with its SCF unconverged, 2 runs (12 atoms, 3×3×3 k-mesh, bands at 6 k-points, spin-polarised): 2.0 to 3.1 min each on 16 vCPUs (Intel Xeon).", "PBEsol+U single point, with its SCF unconverged (12 atoms, 8 k-points, spin-polarised): 90 s on 4 vCPUs (Intel Xeon).", "PBEsol+U single point, 2 runs (12 atoms, 8 k-points, spin-polarised): 20 s to 5.9 min each on 4 vCPUs (Intel Xeon).", "PBEsol+U search for the lowest filling of the orbitals (12 atoms, 8 k-points, spin-polarised, light settings): 3.4 min on 4 vCPUs (Intel Xeon).", "HSE06 single point with band energies (12 atoms, 3×3×3 k-mesh, bands at 6 k-points, spin-polarised): 7.1 min on 32 vCPUs (Intel Xeon).", "Together these used 5.9 vCPU-hours."]}}